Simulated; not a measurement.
{"title": "NF₃ breaking its N–F bond, on a free monolayer of MoS₂, with one top S in 16 missing", "sort": "an etchant's dissociation", "process": "chemical etching, by neutral molecules or atoms in a vacuum, with no ions, light or solvent", "equation": "the surface + NF₃(g) → F (on 2 Mo) + NF₂ (near the surface, with no covalent bond to it)", "notation": "A star marks an atom that is bound to the rest of the solid, a dot a dangling bond, and (g) one molecule or atom in the gas.", "surface": "a free monolayer of MoS₂, with one top S in 16 missing.", "molecules": ["NF₃, nitrogen trifluoride"], "series": [{"series": "A molecule breaks one of its bonds on a bare surface (the surface: a free monolayer of MoS₂, with one top S in 16 missing)", "what_changes": "the etchant", "here": "NF₃"}, {"series": "A molecule breaks one of its bonds on a bare surface (the etchant: NF₃)", "what_changes": "the surface and its site", "here": "a free monolayer of MoS₂, with one top S in 16 missing"}], "method": {"slab": "The sheet has the bulk crystal's lattice, and one atom is held so that it can't drift. For this record DFT relaxed all but the 1 held atoms of the slab's 47 (Mo₁₆S₃₁), in a periodic cell of 12.69 by 12.69 Å at 120° (1.40 nm²) that is 20 Å high. The cell's sides and the held atoms' places were set beforehand, with our DFT code, another plane-wave PAW code.", "dft": "Plane-wave PAW DFT in VASP 6.6.1, with a cutoff of 500 eV, a 2×2 mesh of k-points shifted from Γ by 0.5 and 0.5 of a step, Gaussian smearing of 0.01 eV and a dipole correction. Each gas is one molecule in a box, at the same cutoff. The PAW datasets are VASP's F_GW_new, Mo_sv_GW, N_GW_new and S_h, whose projectors are applied in real space on slabs. Structures were converged on r²SCAN+rVV10's own forces, to 0.03 eV/Å unless a doubt says otherwise, by our optimiser, in which a learned potential only chooses the next point. Each energy is then a single point from a fresh start, with its total moment held at a whole number. Where a closed shell on a slab had orbitals that polarise easily, or a narrow gap, a start with opposed moments was tried too, and a triplet if that won, if the gap was narrow or, in r²SCAN+rVV10, if one atom had filled and empty levels close together. A molecule with a small gap was tried at other total moments. Other methods began from r²SCAN+rVV10's moments, and on a slab kept an open shell's total. The lowest state is given, and that search can miss a lower one. The values in HSE06-D3(BJ), rev-vdW-DF2 and RPBE are such single points on r²SCAN+rVV10's structures, and not those methods' own minima or saddles. RPBE has no dispersion term, so can put a state that dispersion binds, as it does a large adsorbed molecule, far too high. Short launches in RPBE start each run, seed its spins, and print the charges of r²SCAN+rVV10's orbitals, which they then hold still. Their energies and forces, of which VASP can warn, aren't used. HSE06's exact exchange is on VASP's coarser grid (PRECFOCK = Fast), which by an estimate puts about 1% of such cases off by 0.02 to 0.05 eV, or over 10% of a small value.", "search": "Paths were searched with the potential PET-MAD (PET-MAD-S 1.6, learned from r²SCAN without spin), with D3(BJ) added. From 8 choices of reacting atoms it relaxed 103 poses with the bonds half made, tried to climb from 16 of them to saddles, and drove the bonds from 10 other starts, and found 10 paths, repeats included. The choices were of these sorts: with only F drawn to Mo; with F drawn to Mo and N to S; with F drawn to Mo and N to Mo. 3 of the lowest paths were then tried in DFT. The record gives one that runs downhill from the gas if there is one, and otherwise the lowest, preferring those without side reactions. Each saddle has a negative curvature in DFT, and was followed down on both sides. A lower path, or another reaction altogether, may exist. Any barrier between the gas and the path's start wasn't searched for in DFT. Beside those counts, a second search from 37 new starts, with another learned potential, offered DFT no further path. The lowest product was sought from poses of the whole gas, and then by 211 relaxations in another learned potential, with the fragments set down at random sites or as in like cases' products. DFT relaxed 4 of the forms that those searches gave. The times that are listed leave out those searches' runs on the potentials.", "zero_point_terms": "They are harmonic, from the vibrations of 9 atoms at and around the reacting bonds, with all the others held. DFT's are from central differences of 0.03 Å, which soften the turning of an X–H, so that a free H₂'s or HF's reads up to about 200i cm⁻¹. "}, "known_errors": ["This sort of step hasn't been checked against measurements. Where 17 saddles from the same search were set against experiments, mostly for small molecules on silicon and metals, r²SCAN+rVV10's energy from the gas was off by 0.38 eV on average (70% of their mean size), and too low in 16. These checks, and any counts of repeated searches, are from calculations in our DFT code, another code. The quickest 26 of 28 steps that were searched afresh in both codes had the same sort of outcome, though in one a search found only a part of the path. Their r²SCAN+rVV10 barriers and other energies differed by a mean 0.018 eV (under 2%), and by at most 0.05 eV but for two reaction energies (0.13 and 0.28 eV), whose searches probably found different products. The other 2 weren't compared.", "In a random 44 steps with a whole barrier, a harder search from another seed moved that by a mean 0.04 eV (3%), and lowered no highest saddle by over 0.05 eV, but in two it found only a barrier 0.3 or 0.5 eV (5 or 48%) higher. Of eight with a partial or stray path, it lowered one by 1.05 eV (75% of those barriers' mean). Of 11 with no barrier, it gave a saddle in one. ", "Energies are electronic ones, extrapolated to no smearing, with no zero-point, thermal or entropy terms and no spin–orbit coupling. They hold for this slab and coverage, and the slab's size wasn't varied for this case.", "The usual search tries only some starts, at nearby pairs of sites, so for a dissociation it can miss a much easier route, such as an attack from another side or by a farther atom."], "doubts": ["Some of these results are doubtful; see the notes after them."], "reacting_bonds": {"mechanism_searched": "One N–F bond parts. The halves were drawn towards open atoms of the surface, but are free to end anywhere, or to part further.", "site_and_mechanism": "with only F drawn to Mo", "bonds_to_break": ["F49–N48"], "pairs_that_the_search_drew_together": ["Mo20–F49"]}, "outcome": "One saddle was found on the path.", "values": [{"quantity": "barrier", "definition": "The energy of the saddle less that of the path's start.", "eV": {"r²SCAN+rVV10": 0.27, "HSE06-D3(BJ)": 0.59, "rev-vdW-DF2": 0.16, "RPBE": 0.44}, "agreement": "The slab's 3 methods with dispersion span 0.43 eV, or 159% of r²SCAN+rVV10's value.", "zero_point_term_to_add_eV": {"r²SCAN+rVV10": -0.04}}, {"quantity": "saddle's energy from the gas", "definition": "The energy of the saddle less that of the reactants apart. It's negative where the saddle lies below the gas's level.", "eV": {"r²SCAN+rVV10": 0.04, "HSE06-D3(BJ)": 0.41, "rev-vdW-DF2": -0.02, "RPBE": 0.56}, "agreement": "The slab's 3 methods with dispersion lie on both sides of zero, and span 0.43 eV. RPBE, without dispersion, has the same sign as r²SCAN+rVV10.", "zero_point_term_to_add_eV": {"r²SCAN+rVV10": -0.03}}, {"quantity": "reverse barrier", "definition": "The energy of the saddle less that of the path's end.", "eV": {"r²SCAN+rVV10": 2.15, "HSE06-D3(BJ)": 2.39, "rev-vdW-DF2": 1.63, "RPBE": 1.58}, "agreement": "The slab's 3 methods with dispersion span 0.76 eV, or 35% of r²SCAN+rVV10's value.", "zero_point_term_to_add_eV": {"r²SCAN+rVV10": 0.0}}, {"quantity": "largest rise", "definition": "Each method's own largest rise from one state to a later one, between the reactants and the products, among the states that it calculated. In r²SCAN+rVV10 it's from the path's start to the saddle.", "eV": {"r²SCAN+rVV10": 0.27, "HSE06-D3(BJ)": 0.59, "rev-vdW-DF2": 0.16, "RPBE": 0.56}, "agreement": "The slab's 3 methods with dispersion span 0.43 eV, or 159% of r²SCAN+rVV10's value.", "zero_point_term_to_add_eV": {"r²SCAN+rVV10": -0.04}}, {"quantity": "adsorption energy", "definition": "The energy of the path's start less that of the reactants apart. It's negative where the gas binds, before it reacts. Only places near the reacting sites were searched.", "eV": {"r²SCAN+rVV10": -0.22, "HSE06-D3(BJ)": -0.17, "rev-vdW-DF2": -0.18, "RPBE": 0.12}, "agreement": "The slab's 3 methods with dispersion agree on the sign, and span 0.05 eV, or 23% of r²SCAN+rVV10's value. RPBE, without dispersion, has the opposite sign to r²SCAN+rVV10.", "zero_point_term_to_add_eV": {"r²SCAN+rVV10": 0.01}}, {"quantity": "reaction energy", "definition": "The energy of the path's end less that of the reactants apart. It's negative where the step releases energy. The product is the minimum in which this path ends, and may not be the lowest.", "eV": {"r²SCAN+rVV10": -2.11, "HSE06-D3(BJ)": -1.97, "rev-vdW-DF2": -1.65, "RPBE": -1.01}, "agreement": "The slab's 3 methods with dispersion agree on the sign, and span 0.46 eV, or 22% of r²SCAN+rVV10's value. RPBE, without dispersion, has the same sign as r²SCAN+rVV10.", "zero_point_term_to_add_eV": {"r²SCAN+rVV10": -0.03}}], "rate_constants": {"about": "log₁₀ of rates in s⁻¹ over one saddle at one site, by harmonic transition-state theory. Each takes its method's energies, and r²SCAN+rVV10's quantum vibrations of the atoms that the zero-point terms cover, with those under 50 cm⁻¹ raised to that. The spread is that of the methods with dispersion. It isn't the whole error, since tunnelling, other paths, anharmonic motion and the other atoms' entropy are left out. None is given where a barrier is too low for the theory, or from a molecule that the method binds by under 3kT. They haven't been checked against measurements, and aren't rates of growth or etching.", "tables": [{"of": "From the gas over the saddle. It's for a free site and an ideal gas at 1 Torr, and holds while adsorbed molecules mostly desorb again. None is given where they would mostly fill the site.", "rates": [{"celsius": 25, "log10_per_second": {"r²SCAN+rVV10": 1.3, "HSE06-D3(BJ)": -5.0, "rev-vdW-DF2": 2.3, "RPBE": -7.5}, "spread_in_decades": 7.3}, {"celsius": 250, "log10_per_second": {"r²SCAN+rVV10": 1.9, "HSE06-D3(BJ)": -1.6, "rev-vdW-DF2": 2.5, "RPBE": -3.1}, "spread_in_decades": 4.1}, {"celsius": 600, "log10_per_second": {"r²SCAN+rVV10": 2.5, "HSE06-D3(BJ)": 0.3, "rev-vdW-DF2": 2.8, "RPBE": -0.5}, "spread_in_decades": 2.5}]}, {"of": "From the path's start over the saddle. The molecule can desorb instead, so this doesn't rank gases by how readily they react.", "rates": [{"celsius": 25, "log10_per_second": {"r²SCAN+rVV10": 8.2, "HSE06-D3(BJ)": 2.7, "rev-vdW-DF2": 9.9, "RPBE": null}, "spread_in_decades": 7.2}, {"celsius": 250, "log10_per_second": {"r²SCAN+rVV10": 9.9, "HSE06-D3(BJ)": 6.8, "rev-vdW-DF2": 10.9, "RPBE": null}, "spread_in_decades": 4.1}]}, {"of": "Backwards from the path's end over the saddle.", "rates": [{"celsius": 25, "log10_per_second": {"r²SCAN+rVV10": -24.2, "HSE06-D3(BJ)": -28.1, "rev-vdW-DF2": -15.4, "RPBE": -14.4}, "spread_in_decades": 12.7}, {"celsius": 250, "log10_per_second": {"r²SCAN+rVV10": -8.5, "HSE06-D3(BJ)": -10.8, "rev-vdW-DF2": -3.5, "RPBE": -2.9}, "spread_in_decades": 7.3}, {"celsius": 600, "log10_per_second": {"r²SCAN+rVV10": -0.2, "HSE06-D3(BJ)": -1.5, "rev-vdW-DF2": 2.8, "RPBE": 3.2}, "spread_in_decades": 4.3}]}]}, "notes": ["A separate search over sites and conformers found no product of this equation alone that lies more than 0.05 eV below this path's."], "states": {"about": "All of these are r²SCAN+rVV10's, unless a key names another method. An atom's number is its place in the cell, and a bonded neighbour is any atom within about 1.3 times the sum of the covalent radii, which at a saddle can be a mere contact. Energies count from the surface before the step, with any arriving gas far away. An imaginary wavenumber is from DFT's curvature along a direction that the optimiser's model gave, so its size is roughly a lower limit. An atom's moment is that within its Voronoi cell. A slab's gap and edges are those of the whole thin slab at its k-points, surface states and underside included, so they aren't the material's own. Those points omit Γ, so they can overstate even the slab's gap, and serve only to compare states. Where a molecule has no bound empty level, its LUMO is a state of its box. The dipole is the whole cell's, and is positive where its positive end is on top. Bader's charges are from VASP's smooth valence density, in basins that critic2 found, and in tests lay up to 0.23 e from those of our DFT code (about 6% of Si's, and 10% of H's). ", "in_order": [{"state": "the surface before the step", "is": "a minimum", "bonded_neighbours_Å": {"Mo20": "S16 2.37, S4 2.39, S1 2.39, S33 2.39, S36 2.39"}, "bader_charges_e": {"Mo20": 1.14}, "gap_eV": {"r²SCAN+rVV10": 1.22, "HSE06-D3(BJ)": 1.68}, "band_edges_from_the_vacuum_eV": {"r²SCAN+rVV10": {"highest_filled": -6.07, "lowest_empty": -4.85}, "HSE06-D3(BJ)": {"highest_filled": -6.28, "lowest_empty": -4.6}}, "dipole_e_Å": 0.0}, {"state": "the arriving gas", "is": "a molecule of NF₃", "lengths_Å": {"F49–N48": 1.38}, "bonded_neighbours_Å": {"N48": "F51 1.38, F50 1.38, F49 1.38", "F49": "N48 1.38"}, "bader_charges_e": {"N48": 0.9, "F49": -0.3}, "homo_lumo_gap_eV": {"r²SCAN+rVV10": 8.01, "HSE06-D3(BJ)": 9.67}}, {"state": "the path's start", "is": "a minimum", "energy_eV": -0.22, "lengths_Å": {"F49–N48": 1.39, "Mo20–F49": 3.84}, "bonded_neighbours_Å": {"Mo20": "S16 2.37, S4 2.39, S1 2.39, S36 2.39, S33 2.40", "N48": "F51 1.38, F50 1.38, F49 1.39", "F49": "N48 1.39"}, "bader_charges_e": {"Mo20": 1.14, "N48": 0.9, "F49": -0.32, "sum over the atoms from the gas": -0.03}, "gap_eV": {"r²SCAN+rVV10": 1.22, "HSE06-D3(BJ)": 1.68}, "dipole_e_Å": 0.06}, {"state": "the saddle", "is": "a saddle", "energy_eV": 0.04, "lengths_Å": {"F49–N48": 1.64, "Mo20–F49": 2.97}, "imaginary_wavenumber_per_cm": 331, "bonded_neighbours_Å": {"Mo20": "S16 2.37, S4 2.38, S1 2.39, S36 2.39, S33 2.40", "N48": "F51 1.36, F50 1.36, F49 1.64", "F49": "N48 1.64"}, "bader_charges_e": {"Mo20": 1.19, "N48": 0.8, "F49": -0.45, "sum over the atoms from the gas": -0.24}, "gap_eV": {"r²SCAN+rVV10": 1.13, "HSE06-D3(BJ)": 1.56}, "dipole_e_Å": 0.08}, {"state": "the path's end", "is": "a minimum", "energy_eV": -2.11, "lengths_Å": {"F49–N48": 2.85, "Mo20–F49": 2.63}, "bonded_neighbours_Å": {"Mo20": "S1 2.37, S4 2.37, S16 2.37, S33 2.40, S36 2.40", "N48": "F50 1.36, F51 1.36", "F49": "Mo32 2.14, Mo31 2.14"}, "bader_charges_e": {"Mo20": 1.27, "N48": 0.63, "F49": -0.72, "sum over the atoms from the gas": -0.74}, "moments_muB": {"cell": 0.0, "N48": 0.79, "Mo20": -0.75}, "gap_eV": {"r²SCAN+rVV10": 0.82, "HSE06-D3(BJ)": 1.49}, "dipole_e_Å": -0.01, "other_bonds_since_the_reactants": "Mo31–F49 and Mo32–F49 formed"}]}, "structures": {"about": "Positions in Å of the reacting groups and the atoms that hold them, with the vacuum along +z. The minima and saddles are r²SCAN+rVV10's. The slab is periodic in its plane, so two bonded atoms may be printed a cell apart.", "the path's start": "S1 -4.76 11.91 6.05; S4 -3.20 9.20 6.05; S16 -6.36 9.18 6.00; Mo20 -4.82 10.07 7.57; Mo31 -6.36 7.40 7.57; Mo32 -7.90 10.06 7.57; S33 -4.82 11.85 9.16; S36 -3.28 9.17 9.16; N48 -5.90 9.13 12.31; F49 -6.34 9.24 11.00; F50 -4.87 10.06 12.33; F51 -5.20 7.94 12.27", "the saddle": "S1 -4.76 11.91 6.05; S4 -3.20 9.20 6.05; S16 -6.36 9.18 6.03; Mo20 -4.81 10.07 7.58; Mo31 -6.36 7.40 7.58; Mo32 -7.90 10.07 7.59; S33 -4.81 11.87 9.16; S36 -3.26 9.18 9.16; N48 -6.63 9.28 11.56; F49 -6.41 9.20 9.93; F50 -5.56 10.03 11.91; F51 -6.24 8.03 11.90", "the path's end": "S1 -4.76 11.91 6.05; S4 -3.13 9.09 6.05; S16 -6.35 9.11 6.12; Mo20 -4.71 10.06 7.53; Mo31 -6.38 7.29 7.68; Mo32 -7.94 10.00 7.68; S33 -4.78 11.80 9.18; S36 -3.24 9.13 9.19; N48 -7.07 9.31 11.78; F49 -6.60 8.97 8.99; F50 -5.95 10.07 11.67; F51 -6.60 8.04 11.79"}, "notes_on_the_results": {"doubts": ["A lower electronic state turned up at the path's end, and was relaxed there. The path itself was followed in a higher one."]}, "run_times": ["search for the step's paths with the learned potential PET-MAD and D3(BJ) (51 atoms): 702 s on 16 vCPUs (AMD EPYC).", "starts for a second search with the learned potential PET-MAD and D3(BJ) (51 atoms): 119 s on 8 vCPUs (AMD EPYC).", "searches for saddles and their ends with a learned potential, and not DFT (51 atoms): 69 s on one shared H100.", "r²SCAN+rVV10 relaxation in VASP, with the learned potential PET-MAD choosing the steps, 13 runs (47 to 51 atoms): 825 to 6,242 s each on 32 vCPUs (AMD EPYC, Intel Xeon).", "r²SCAN+rVV10 single point in VASP, after a rough start in RPBE, 16 runs (47 to 51 atoms): 1,372 to 5,929 s each on 32 vCPUs (AMD EPYC, Intel Xeon).", "r²SCAN+rVV10 relaxation of a molecule in VASP, with the learned potential PET-MAD choosing the steps (4 atoms): 192 s on 8 vCPUs (AMD EPYC).", "r²SCAN+rVV10 single point of a molecule in VASP, after a rough start in RPBE (4 atoms): 182 s on 8 vCPUs (AMD EPYC).", "r²SCAN+rVV10 search for saddles and their ends in VASP, with the learned potential PET-MAD choosing the steps (51 atoms): 4,947 s on 32 vCPUs (Intel Xeon).", "rev-vdW-DF2 single point of a molecule in VASP, after a rough start in RPBE (4 atoms): 37 s on 8 vCPUs (AMD EPYC).", "RPBE single point of a molecule in VASP, after a rough start in RPBE (4 atoms): 19 s on 8 vCPUs (AMD EPYC).", "HSE06-D3(BJ) single point of a molecule in VASP, after a rough start in RPBE (4 atoms): 32 s on 8 vCPUs (AMD EPYC).", "rev-vdW-DF2 single point in VASP, after a rough start in RPBE, 3 runs (47 to 51 atoms): 839 to 1,278 s each on 16 vCPUs (AMD EPYC, Intel Xeon).", "RPBE single point in VASP, after a rough start in RPBE, 3 runs (47 to 51 atoms): 568 to 918 s each on 16 vCPUs (AMD EPYC, Intel Xeon).", "HSE06-D3(BJ) single point in VASP, after a rough start in RPBE, 4 runs (47 to 51 atoms): 4,076 to 7,306 s each on 32 vCPUs (AMD EPYC).", "rev-vdW-DF2 single point in VASP, after a rough start in RPBE (51 atoms): 627 s on 32 vCPUs (Intel Xeon).", "RPBE single point in VASP, after a rough start in RPBE (51 atoms): 354 s on 32 vCPUs (AMD EPYC).", "r²SCAN+rVV10 force constants by finite differences in VASP, 4 runs (47 to 51 atoms): 2,500 to 7,661 s each on 32 vCPUs (AMD EPYC).", "r²SCAN+rVV10 force constants by finite differences in VASP (4 atoms): 621 s on 8 vCPUs (AMD EPYC)."]}